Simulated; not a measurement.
{"formula": "Cd5TeS4", "space_group": "R3m", "property": "phonon spectrum", "method": {"name": "harmonic phonons by finite displacements in r²SCAN+rVV10", "program": "The DFT code for the forces and phonopy 4.13 for the dynamical matrices, with our own scripts for the force constants, their interpolation and the sums", "known_error": "In our tests of r²SCAN on insulators without moments, the highest optical frequency at Γ, without any longitudinal shift, was typically 1.3% from the measured one (91 crystals) and the entropy at 298 K 1.2% (62), with nine in ten within about 6 and 4%, but one soft polar mode was 30% too low. Those tests had phonopy's usual interpolation, and not this one, which hasn't been tested against measurement. It's least sure for the softest sound waves, which it can make too stiff or too soft, and so for the displacements, above all in layers, chains or molecules."}, "notes": ["The force constants are from frozen waves at 4 distinct wavevectors, on a superlattice that is at least 8 Å across. The softest waves were calculated again with more k-points.", "The band gap in r²SCAN+rVV10 is too small for Born charges, so the LO–TO splitting is left out near Γ, and the top of each band of modes may be too low. So may the highest frequency, and any gap between the bands may be too wide or not be real.", "On a superlattice under 10 Å across the displacements may be off by 5% or more, since it has few of the long waves on which they rest.", "The sums over the modes are given whether or not the crystal survives to each temperature, and leave out anharmonicity and thermal expansion.", "An instability between the calculated wavevectors could be missed, as could a weak one to a uniform strain.", "The Debye temperature is that of a Debye spectrum with the same mean frequency, and can lie far from the usual one, which rests on the sound waves.", "Wavevectors q are in the reciprocal axes of the conventional cell.", "The values leave out spin–orbit coupling.", "The remaining notes are on the crystal's structure and ground state.", "With spin–orbit coupling a gap in r²SCAN+rVV10 is usually too narrow, so it needn't be nearer the real one than the gap without."], "caution": "Some of these results are doubtful; see the notes after them.", "structure": {"cell": {"a": 4.226, "c": 51.896}, "sites": [["Cd", "3a", 0, 0, 0], ["Cd", "3a", 0, 0, 0.1909], ["Cd", "3a", 0, 0, 0.3966], ["Cd", "3a", 0, 0, 0.5883], ["Cd", "3a", 0, 0, 0.7938], ["Te", "3a", 0, 0, 0.6425], ["S", "3a", 0, 0, 0.0485], ["S", "3a", 0, 0, 0.2399], ["S", "3a", 0, 0, 0.4456], ["S", "3a", 0, 0, 0.8427]], "relaxed_in": "r²SCAN+rVV10", "starting_structure": "a calculated one from the Alexandria database"}, "values": {"has_imaginary_modes": false, "highest_frequency_cm-1": 297, "optical_frequencies_at_gamma_cm-1": [21, 21, 28, 28, 34, 34, 39, 39, 73, 80, 123, 127, 155, 155, 168, 224, 224, 230, 230, 236, 236, 242, 242, 243, 290, 294, 296], "frequencies_at_zone_boundary_cm-1": {"q = (0, 0, 3/2)": [13, 13, 15, 15, 27, 27, 35, 35, 38, 39, 39, 43, 103, 109, 132, 155, 155, 173, 224, 224, 229, 229, 236, 236, 242, 242, 280, 291, 294, 296], "q = (1/2, 0, 1/2)": [20, 33, 42, 44, 48, 51, 53, 57, 62, 64, 116, 125, 132, 136, 140, 162, 165, 173, 242, 249, 250, 256, 263, 265, 268, 271, 278, 282, 284, 288], "q = (0, 1/2, 1)": [20, 38, 43, 44, 46, 52, 52, 53, 62, 65, 117, 127, 132, 132, 142, 162, 165, 173, 242, 248, 252, 257, 263, 263, 266, 272, 279, 281, 284, 289]}, "dispersion_cm-1": {"(ζ, 0, 0)": {"ζ = 0": [0, 0, 0, 21, 21, 28, 28, 34, 34, 39, 39, 73, 80, 123, 127, 155, 155, 168, 224, 224, 230, 230, 236, 236, 242, 242, 243, 290, 294, 296], "ζ = 3/4*": [22, 33, 34, 37, 41, 48, 49, 53, 66, 76, 88, 100, 114, 119, 131, 160, 164, 165, 235, 240, 246, 249, 252, 252, 255, 260, 264, 276, 284, 287], "ζ = 3/2": [20, 38, 43, 44, 46, 52, 52, 53, 62, 65, 117, 127, 132, 132, 142, 162, 165, 173, 242, 248, 252, 257, 263, 263, 266, 272, 279, 281, 284, 289]}, "(ζ, ζ, 0)": {"ζ = 0": [0, 0, 0, 21, 21, 28, 28, 34, 34, 39, 39, 73, 80, 123, 127, 155, 155, 168, 224, 224, 230, 230, 236, 236, 242, 242, 243, 290, 294, 296], "ζ = 1/3*": [32, 34, 45, 50, 50, 60, 84, 85, 86, 87, 117, 119, 125, 127, 127, 159, 165, 176, 257, 257, 259, 261, 263, 265, 266, 269, 276, 278, 280, 282], "ζ = 1/2": [20, 38, 43, 44, 46, 52, 52, 53, 62, 65, 117, 127, 132, 132, 142, 162, 165, 173, 242, 248, 252, 257, 263, 263, 266, 272, 279, 281, 284, 289]}, "(0, 0, ζ)": {"ζ = 0": [0, 0, 0, 21, 21, 28, 28, 34, 34, 39, 39, 73, 80, 123, 127, 155, 155, 168, 224, 224, 230, 230, 236, 236, 242, 242, 243, 290, 294, 296], "ζ = 3/4*": [7, 7, 19, 19, 19, 27, 27, 35, 35, 39, 39, 60, 92, 117, 130, 155, 155, 171, 224, 224, 229, 229, 236, 236, 242, 242, 259, 291, 295, 297], "ζ = 3/2": [13, 13, 15, 15, 27, 27, 35, 35, 38, 39, 39, 43, 103, 109, 132, 155, 155, 173, 224, 224, 229, 229, 236, 236, 242, 242, 280, 291, 294, 296]}}, "density_of_states": {"bin_width_cm-1": 20, "percent_of_modes": [1, 9, 15, 8, 2, 5, 9, 2, 8, 0, 0, 3, 16, 14, 7]}, "mean_frequency_cm-1": 157, "mean_frequency_by_element_cm-1": {"Cd": 99, "Te": 114, "S": 241}, "debye_temperature_of_the_mean_frequency_K": 302, "widest_gap_cm-1": 48, "branch_groups": [{"branches": 15, "range_cm-1": [0, 142], "kinetic_energy_percent": {"Cd": 83}}, {"branches": 3, "range_cm-1": [155, 176], "kinetic_energy_percent": {"Te": 56, "Cd": 43}}, {"branches": 12, "range_cm-1": [224, 297], "kinetic_energy_percent": {"S": 89, "Cd": 11}}], "zero_point_energy_meV_per_atom": 29.3, "vibrational_free_energy_meV_per_atom": {"50 K": 28, "100 K": 21, "200 K": -3, "298 K": -38, "600 K": -189, "1000 K": -448}, "vibrational_entropy_J_per_K_mol_atoms": {"50 K": 7.5, "100 K": 16.4, "200 K": 29.8, "298 K": 38.8, "600 K": 55.7, "1000 K": 68.3}, "isochoric_heat_capacity_J_per_K_mol_atoms": {"50 K": 9.5, "100 K": 16.3, "200 K": 21.8, "298 K": 23.4, "600 K": 24.5, "1000 K": 24.8}, "isochoric_specific_heat_at_298_K_J_per_g_K": 0.286, "mean_on_site_force_constant_N_per_m": {"Cd": 92, "Te": 127, "S": 118}, "rms_displacement_along_one_axis_at_298_K_Å": {"Cd": 0.148, "Te": 0.156, "S": 0.127}, "rms_displacement_along_one_axis_at_0_K_Å": {"Cd": 0.048, "Te": 0.045, "S": 0.054}, "rms_displacement_by_axis_at_298_K_Å": {"Cd": {"c": 0.147, "perpendicular to c": 0.149}, "Te": {"c": 0.14, "perpendicular to c": 0.164}, "S": {"c": 0.13, "perpendicular to c": 0.125}}}, "ground_state": {"method": "r²SCAN+rVV10", "program": "dft", "energy_above_hull_meV_per_atom": 33, "magnetic_order": "none"}, "notes_on_the_results": {"notes": ["For the interpolation, each force constant is shared among its pair's periodic images, with weights that fall as the seventh power of their distance, and the shares are then adjusted to meet Born and Huang's conditions of rotational invariance and zero stress. That leaves the modes at the superlattice's own wavevectors as they were calculated.", "With so small a gap the electrons are smeared by 0.15 eV, as a metal's are, which can put some of them across it.", "The zone's boundary is listed only where a wave doubles the cell. The softest mode there has 65% of its kinetic energy on Cd, 23% on Te and 12% on S, and moves the atoms mostly perpendicular to c.", "The dispersion's lines are in the reciprocal axes of the conventional cell, and run from Γ up to the wave that doubles the primitive cell. A point with * is interpolated, which is least sure for the lowest branches, and can make a real mode imaginary, or an imaginary one real. On a superlattice under 10 Å across, a low mode with * can be off by half or more, as one was in our test of HfVGe. Without the LO–TO splitting, its longitudinal modes may be too low at ζ = 0, and any interpolated point is less sure.", "The remaining notes are on the crystal's structure and ground state.", "Another structure of this formula, one from the Materials Project in space group I-4m2, lies 10 meV per atom below the crystal.", "In r²SCAN+rVV10, a gap as narrow as this crystal's is often half the real one, or less."]}, "run_times": {"this_property": ["r²SCAN+rVV10 single point (10 atoms, 200 k-points): 29 s on 4 vCPUs (AMD EPYC).", "r²SCAN+rVV10 single point, 101 runs: from 16 s (10 atoms, 200 k-points) to 3.5 min (20 atoms, 392 k-points) on 16 vCPUs (AMD EPYC), summing to 2.1 h.", "phonopy, phonon spectrum and thermal properties from given force constants (10 atoms): 1 s on 4 vCPUs (AMD EPYC).", "phonopy, phonon spectrum and thermal properties from given force constants (10 atoms): 2 s on 1 vCPU (Intel Xeon).", "phonopy, phonon density of states from given force constants (10 atoms): 1 s on 1 vCPU (Intel Xeon).", "phonopy, phonon dispersion from given force constants (10 atoms): 1 s on 1 vCPU (Intel Xeon).", "Together these used 34 vCPU-hours."]}}